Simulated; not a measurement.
{"series": "Reduction of W(VI) with n × chloride, at a net charge of 0, to W(V), with no proton", "what_changes": "the number of ligands, n", "about": "These values are gathered from the members' own records, and the series may have further members that aren't given here. A pair of members is compared in the methods that have both. The methods disagree on it if two put it in opposite orders, each by more than any stated margin, and it's otherwise too close to tell if one is within that margin. Signs are counted likewise. A percentage is null where the mean size is within the margin. Agreement between methods doesn't show that they're right.", "quantities": [{"quantity": "standard potential against the hydrogen electrode, in V, with 12 outer waters", "methods_and_checks": ["Single points in def2-TZVPD and SMD water, with any CCSD(T) in a local approximation (DLPNO) and near its basis limit, on B3LYP-D4's structures and vibrations of the lowest forms that a learned potential proposed, at 25 °C. Any CCSD(T) has ωB97M-V's outer waters. All methods share their arrangements, which scatter by about 6 kJ/mol a solute, so small differences between members may be chance. Against 76 potentials that were measured, or follow from measured constants, ωB97M-V's values with 12 outer waters were 0.20 V off on average (34% of their mean size), with a mean error of +0.12. The other methods' average misses were: PBE0-D3(BJ) 0.19, r²SCAN-D4 0.31, CCSD(T) 0.08 (on 12). Between like-charged cases that differ only in the ion or the ligand, the 104 changes were off by 35% of their measured mean size, and 96% of the 83 of 0.2 V or more had the right sign. Within one oxidation state, the 46 changes were off by 14% of their measured mean size, and 100% of the 35 of 0.2 V or more had the right sign. The check of ωB97M-V, whose marks were 0.3 V, 50% and 85%, was passed."], "members": [{"member": "n = 1", "note": "[WO₂Cl(OH)(H₂O)₂] + e⁻ ⇌ [WOCl(OH)₃(H₂O)]⁻.", "ωB97M-V": -0.39, "PBE0-D3(BJ)": -0.49, "r²SCAN-D4": -0.75}, {"member": "n = 2", "note": "[WO₂Cl₂(H₂O)₂] + e⁻ ⇌ [WOCl₂(OH)₂(H₂O)]⁻.", "ωB97M-V": 0.01, "PBE0-D3(BJ)": -0.05, "r²SCAN-D4": -0.24}], "agreement": {"margin": 0.05, "all methods": {"on_each_member's_sign": {"agree": 1, "disagree": 0, "too_close_to_tell": 1}, "on_each_pair's_order": {"agree": 1, "disagree": 0}}, "PBE0-D3(BJ) against ωB97M-V": {"on_each_member's_sign": {"agree": 1, "disagree": 0, "too_close_to_tell": 1}, "on_each_pair's_order": {"agree": 1, "disagree": 0}, "mean_difference": -0.08, "mean_absolute_difference_as_percent_of_the_mean_size": 40.0, "mean_absolute_difference_in_changes_between_members_as_percent_of_their_mean_size": 10.0}, "r²SCAN-D4 against ωB97M-V": {"on_each_member's_sign": {"agree": 1, "disagree": 0, "too_close_to_tell": 1}, "on_each_pair's_order": {"agree": 1, "disagree": 0}, "mean_difference": -0.305, "mean_absolute_difference_as_percent_of_the_mean_size": 152.5, "mean_absolute_difference_in_changes_between_members_as_percent_of_their_mean_size": 27.5}}}, {"quantity": "standard potential against the hydrogen electrode, in V, with no outer waters", "methods_and_checks": ["Single points in def2-TZVPD and SMD water, with any CCSD(T) in a local approximation (DLPNO) and near its basis limit, on B3LYP-D4's structures and vibrations of the lowest forms that a learned potential proposed, at 25 °C. Each species' form was chosen by ωB97M-V, allowing for outer waters, and so needn't be its lowest without them, or in another method. Against 76 potentials that were measured, or follow from measured constants, ωB97M-V's values with no outer waters were 0.47 V off on average (83% of their mean size), with a mean error of +0.43. The other methods' average misses were: PBE0-D3(BJ) 0.36, r²SCAN-D4 0.27, LC-ωPBE-D3(BJ) 0.44, CCSD(T) 0.29 (on 12). Between like-charged cases that differ only in the ion or the ligand, the 104 changes were off by 29% of their measured mean size, and 99% of the 83 of 0.2 V or more had the right sign. Within one oxidation state, the 46 changes were off by 18% of their measured mean size, and 100% of the 35 of 0.2 V or more had the right sign. The check of ωB97M-V, whose marks were 0.3 V, 50% and 85%, was missed."], "members": [{"member": "n = 1", "note": "[WO₂Cl(OH)(H₂O)₂] + e⁻ ⇌ [WOCl(OH)₃(H₂O)]⁻.", "ωB97M-V": -0.25, "PBE0-D3(BJ)": -0.5, "r²SCAN-D4": -0.71, "LC-ωPBE-D3(BJ)": -0.33}, {"member": "n = 2", "note": "[WO₂Cl₂(H₂O)₂] + e⁻ ⇌ [WOCl₂(OH)₂(H₂O)]⁻.", "ωB97M-V": 0.17, "PBE0-D3(BJ)": -0.08, "r²SCAN-D4": -0.27, "LC-ωPBE-D3(BJ)": 0.09}], "agreement": {"margin": 0.05, "all methods": {"on_each_member's_sign": {"agree": 1, "disagree": 1}, "on_each_pair's_order": {"agree": 1, "disagree": 0}}, "PBE0-D3(BJ) against ωB97M-V": {"on_each_member's_sign": {"agree": 1, "disagree": 1}, "on_each_pair's_order": {"agree": 1, "disagree": 0}, "mean_difference": -0.25, "mean_absolute_difference_as_percent_of_the_mean_size": 119.0, "mean_absolute_difference_in_changes_between_members_as_percent_of_their_mean_size": 0.0}, "r²SCAN-D4 against ωB97M-V": {"on_each_member's_sign": {"agree": 1, "disagree": 1}, "on_each_pair's_order": {"agree": 1, "disagree": 0}, "mean_difference": -0.45, "mean_absolute_difference_as_percent_of_the_mean_size": 214.3, "mean_absolute_difference_in_changes_between_members_as_percent_of_their_mean_size": 4.8}, "LC-ωPBE-D3(BJ) against ωB97M-V": {"on_each_member's_sign": {"agree": 2, "disagree": 0}, "on_each_pair's_order": {"agree": 1, "disagree": 0}, "mean_difference": -0.08, "mean_absolute_difference_as_percent_of_the_mean_size": 38.1, "mean_absolute_difference_in_changes_between_members_as_percent_of_their_mean_size": 0.0}}}]}